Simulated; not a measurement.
{"formula": "C12H24CaCl2N6O7", "space_group": "C2", "property": "Bader charges", "method": {"name": "r²SCAN+rVV10, with Bader's analysis of the density", "program": "our DFT code", "known_error": "In our tests on over 100 crystals, our DFT code's and VASP's mean charges of an element differed by 0.01 e in the median, and by about 0.3 e at most, in perchlorates, where our DFT code's match a calculation with all the electrons."}, "notes": ["Sites are numbered by element in the order of the structure's list, and are given only where an element's atoms differ by 0.05 e or more.", "A Bader charge is not an oxidation state: in a salt it's usually smaller, and in an alloy it also counts how the atoms share the space.", "Our own script averages the atoms' charges, and gives any maximum of the density on a bond between two like atoms of a non-metal or metalloid to those atoms.", "The remaining notes are on the crystal's structure and ground state.", "The gap in r²SCAN+rVV10 is typically 20 to 30% too narrow, by our tests."], "values": {"mean_charges_e": {"Ca": 1.67, "C": 0.67, "O": -1.28, "N": -1.27, "H": 0.35, "Cl": -0.76}, "charges_of_unlike_sites_e": {"C1": 1.78, "C2": 0.31, "C3": 0.04, "C4": 0.43, "C5": 1.08, "C6": 0.37, "O1": -1.21, "O2": -1.3, "O3": -1.31, "O4": -1.25, "N1": -1.16, "N2": -1.3, "N3": -1.34, "H1": 0.59, "H2": 0.48, "H3": 0.08, "H4": 0.6, "H5": 0.61, "H6": 0.46, "H7": 0.53, "H8": 0.49, "H9": 0.05, "H10": 0.13, "H11": 0.04, "H12": 0.12}, "mean_basin_volumes_Å3": {"Ca": 12.3, "C": 8.0, "O": 18.5, "N": 14.3, "H": 4.1, "Cl": 34.0}}, "structure": {"cell": {"a": 20.561, "b": 5.013, "c": 10.651, "beta": 115.81}, "sites": [["Ca", "2a", 0, 0.0121, 0], ["C", "4c", 0.0766, 0.517, 0.9199], ["C", "4c", 0.1001, 0.3854, 0.8168], ["C", "4c", 0.1806, 0.3201, 0.8939], ["C", "4c", 0.2122, 0.1959, 0.8061], ["C", "4c", 0.2255, 0.9084, 0.6684], ["C", "4c", 0.2278, 0.7715, 0.21], ["O", "2b", 0, 0.9851, 0.5], ["O", "4c", 0.064, 0.763, 0.9063], ["O", "4c", 0.0743, 0.3689, 0.0126], ["O", "4c", 0.0872, 0.9511, 0.2351], ["N", "4c", 0.0858, 0.5665, 0.6979], ["N", "4c", 0.1836, 0.9678, 0.7298], ["N", "4c", 0.2205, 0.5866, 0.2977], ["H", "4c", 0.0324, 0.1024, 0.4816], ["H", "4c", 0.0339, 0.6364, 0.6564], ["H", "4c", 0.0692, 0.2021, 0.7764], ["H", "4c", 0.0779, 0.8033, 0.2846], ["H", "4c", 0.0941, 0.1069, 0.2951], ["H", "4c", 0.0928, 0.4735, 0.6183], ["H", "4c", 0.1208, 0.7352, 0.7238], ["H", "4c", 0.1793, 0.5769, 0.3261], ["H", "4c", 0.1856, 0.1873, 0.9791], ["H", "4c", 0.1898, 0.9322, 0.1671], ["H", "4c", 0.2101, 0.5024, 0.9412], ["H", "4c", 0.2182, 0.7405, 0.6002], ["Cl", "4c", 0.0919, 0.4408, 0.4113]], "relaxed_in": "r²SCAN+rVV10", "starting_structure": "a measured one from the Crystallography Open Database"}, "ground_state": {"method": "r²SCAN+rVV10", "program": "our DFT code", "energy_above_hull_meV_per_atom": 126, "magnetic_order": "none"}, "run_times": {"this_property": ["Our DFT code, r²SCAN+rVV10 single point with Bader charges (52 atoms, 80 k-points): 36 s on 16 vCPUs (AMD EPYC)."]}}